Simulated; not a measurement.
{"formula": "Zr6InSb2", "space_group": "P-62m", "property": "optical response and colour of a metal", "method": {"name": "r²SCAN", "program": "dft", "known_error": "In our tests on 21 metals, its reflectance near 633 nm missed the measured one by 4 percentage points in the median, but by 19 to 28 in copper, TiN and AuAl₂, and in an earlier test by 38 in VN."}, "notes": ["The spectrum is that of independent particles, without local fields or spin–orbit coupling. The free electrons' damping isn't calculated, but taken as 0.1 eV. The transitions between bands are smeared by 0.1 eV, and their lifetimes, which would smooth peaks and dips, are left out.", "A reflectance is a flat surface's at normal incidence, and the colour is that of its mirror reflection in daylight. They and ε are means over polarisations. The film is free-standing and has that mean ε, and the sunlight is AM1.5G. The sphere is far smaller than the wavelength, and a value for a range is a mean over photon energy. The dip is the lowest clear local minimum from 390 to 750 nm, and its place is only rough.", "The lowest plasmon is taken as the first energy at which ε₁ rises through zero with an ε₂ under 2, or under 5 if that zero is sharp. The strongest peak of energy loss can lie far higher. Over 8 eV ε₁ often grazes zero, so the plasmon can be many eV wide, and another zero could have counted. Its energy hasn't been tested against measurement."], "structure": {"cell": {"a": 7.734, "c": 3.986}, "sites": [["Zr", "3f", 0.4088, 0, 0], ["Zr", "3g", 0.7437, 0, 0.5], ["In", "1a", 0, 0, 0], ["Sb", "2d", "1/3", "2/3", 0.5]], "relaxed_in": "r²SCAN", "starting_structure": "a calculated one from the Alexandria database"}, "values": {"unscreened_plasma_energy_of_free_electrons_eV": 2.18, "least_unscreened_plasma_energy_over_polarisations_eV": 1.52, "polarisation_of_plasmon_and_onset": "along c", "lowest_plasmon_eV": 16.15, "interband_onset_eV": null, "reflectance_percent": {"450 nm": 47, "550 nm": 46, "633 nm": 59, "650 nm": 61}, "permittivity_at_633_nm": {"ε1": -5.5, "ε2": 20}, "dip_in_reflectance": {"wavelength_nm": 480, "reflectance_percent": 41}, "interband_ε2": {"0.5 eV": 40, "0.75 eV": 31, "1 eV": 30, "1.25 eV": 36, "1.5 eV": 34, "2 eV": 19, "3 eV": 14, "5 eV": 7.2}, "plasmonic_quality_−ε1/ε2_at_633_nm": 0.27, "colour_CIELAB": {"L*": 75, "a*": 11, "b*": 4, "C*": 12}, "sunlight_absorbed_by_an_opaque_piece_percent": 45, "daylight_through_a_10_nm_film_percent": 32, "width_of_hyperbolic_range_eV": 0.0, "absorption_of_a_small_sphere_in_water_um2_per_um3": {"400 to 700 nm": 16, "700 to 1350 nm": 3.9}, "mean_interband_ε2_from_800_to_2500_nm": 33}, "ground_state": {"method": "r²SCAN", "program": "dft", "energy_above_hull_meV_per_atom": 30, "magnetic_order": "none"}, "notes_on_the_results": {"notes": ["The free electrons' plasma energy is 2.18 eV (1.5 across c and 3.1 along c). The plasmon is given for light polarised along c, where the crystal conducts best. That polarisation's ε₁ first rises through zero at 0.54 eV, but with an ε₂ of 32 that is too damped to count as a plasmon. The lowest zero that is sharp, or has little loss, is the plasmon at 16.15 eV.", "Up to 8 eV, the mean ε₂ of the transitions between bands has local peaks of 16 at 2.8 eV and 9.6 at 6.8 eV. For light polarised along c, the ε₂ of the transitions between bands is already over 1 at 0.3 eV, the lowest energy that is looked at, so no onset is given. A clear window, in which it stays under 1 just above the plasmon, is looked for only where the plasmon lies under 5 eV.", "Between 0.5 and 5 eV, a small sphere of it in water absorbs with its most prominent peak at 4.76 eV, where its cross-section for each volume is 64 μm² per μm³ and ε is −1.1 + 6.5i for the polarisation that absorbs most. The sphere's plasmon needs ε₁ near −3.5 and a small ε₂.", "From 6.26 eV to 6.77 eV, ε₁ is negative for one polarisation and positive for another, and that is the widest of several such stretches. But to count as hyperbolic it has to be larger in size than ε₂ in both, and no such range is 0.05 eV wide. Within that stretch it comes nearest at 6.49 eV, where ε is 1.3 + 8.1i across c and −1.5 + 9.2i along c."]}, "run_times": {"this_property": ["r²SCAN single point with independent-particle optics (9 atoms, 396 k-points, 147 bands, k·p interpolation between the k-points): 87 s on 4 vCPUs (AMD EPYC)."]}}